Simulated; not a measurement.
{"step": "CH3C(C)C(CH)CH3* → CH3C(C)C(C)CH3* + H*", "face": "RuAl(110)", "about": "Part of a network of reactions for the thermal atomic layer deposition of RuAl on itself. The slab was cut from the crystal at rev-vdW-DF2's lattice (a = 2.993 Å), and is 6.3 Å thick, with its lowest 50% of atoms held and Al and Ru outermost. In rev-vdW-DF2 its surface energy is 42% above that of the lowest face that was tried, (100), at chemical potentials midway between those of the film's equilibria with its two neighbouring solids. In rev-vdW-DF2's tests of this slab with Cl, CO and an adatom, a finer k-mesh than the energies' moved an energy of adsorption by up to 0.007 eV (0.4%), a wider cell (where the site was the same) by 0.01 eV (0.6%), and more held layers by 0.05 eV (2.7%), where the percentages are of those energies' mean size. The clean slab has no moment in rev-vdW-DF2, but r²SCAN+rVV10 has a magnetic state that is 1 meV an atom lower, which isn't used.", "method": "Plane-wave PAW DFT in our DFT code. rev-vdW-DF2 made the structures and vibrations, from starts that learned potentials proposed, and r²SCAN+rVV10, optB88-vdW and RPBE are single points on those structures. optB88-vdW is close kin to rev-vdW-DF2, so their agreement shows little, and RPBE has no dispersion, so it binds large fragments too weakly. A star marks what is adsorbed. Each fragment is alone in its cell on a clean face, where a film that grows is crowded and rough. Energies are electronic, with no zero-point energy unless they say so. The slab is Al32Ru32, with its lowest 32 atoms held, in a cell of 1.01 nm² by 25 Å, with a dipole correction. Its k-mesh is 2×2 shifted for structures and 3×3 for energies, which are extrapolated from a Gaussian smearing of 0.2 eV. Each energy had a search for lower electronic states. rev-vdW-DF2's also tested for a magnet, and the other methods have spin only where it found one. Wavenumbers are with the slab held still, so by the reduced mass the stretch of a bond to one of its atoms is too low, by up to about half where that atom is much the lighter. Reactants and products are each at their lowest found, and apart, from runs that aren't among those timed here. Atoms count as bonded within 1.22 times the sum of their covalent radii plus 0.1 Å, and hollows of different stacking aren't told apart.", "search": "The learned potential PET-MAD began 18 scans and 40 guesses with the bonds half made, and refined the lowest, which it also tried at 24 other places. Another learned potential climbed from 32 copies of the lowest tops. DFT tried 2 of the lowest paths, and a lower one may exist. Moves between sites and conformers are taken to be faster than the step. One calculator jumped between all these structures, which is the likely cause of any warning on its trajectory's energy.", "known_errors": ["Against 15 barriers of small molecules on Ru, Rh, Ir and NiAl, derived from measurements (three are those of functionals that match molecular beams, one of them RPBE), the mean absolute error was 0.41 eV (46% of the mean size) in rev-vdW-DF2, 0.50 (55%) in r²SCAN+rVV10, 0.35 (39%) in optB88-vdW and 0.16 (18%) in RPBE. On average rev-vdW-DF2 put the 7 from the gas 0.56 eV (77%) too low, the 5 splittings on the surface 0.29 eV (31%) too low and the 3 recombinations 0.28 eV (22%) too high. In rev-vdW-DF2, 29 differences between them of over 0.2 eV (0.87 on average) were 58% off, and 86% had the right sign. So rev-vdW-DF2 missed our pass mark (0.2 eV and 25%, with differences under 50% off and 85% right in sign). RPBE met it. Trends between faces are barely tested. No measured case had a halogen, a precursor or a large ligand, or was on Mo or a silicide.", "A random 162 steps were searched again on PET-MAD alone, about three times as hard and from another seed. In rev-vdW-DF2 its top was over 0.1 eV lower (about 14% of a typical barrier) in 24, and that much higher in 11. Only 10 of the lower ones were converged saddles that lead to the products, and those were at most 0.5 eV lower.", "As a test of the program alone, VASP made r²SCAN+rVV10 single points on the same structures for 1099 steps of smaller fragments without spin. Its barriers differed from our DFT code's by a mean 0.004 eV (0.6% of their mean size), and by at most 0.03."], "outcome": "The top is a saddle that was converged on DFT's forces, with a negative curvature along its mode. DFT relaxations from its two sides gave the structures before and after it. Those could stop at 0.05 eV/Å, so either may be a shelf and no true minimum.", "top_above_the_reactants_eV": {"rev-vdW-DF2": 0.17, "r²SCAN+rVV10": 0.18, "optB88-vdW": 0.2, "RPBE": 0.19, "range": "0.03 eV, 16% of their mean size (0.03 eV without RPBE)"}, "reaction_energy_eV": {"rev-vdW-DF2": -0.33, "r²SCAN+rVV10": -0.46, "optB88-vdW": -0.3, "RPBE": -0.37, "range": "0.16 eV, 44% of their mean size (0.16 eV without RPBE)", "signs": "agree"}, "rates": {"about": "By transition-state theory, at kT/h over the highest in free energy of the top and the two sides, with no tunnelling, diffusion or count of equivalent paths. Where two fragments meet, a constant is per site, and is to be multiplied by both coverages. The adsorbate's atoms vibrate harmonically on a rigid slab, with imaginary modes and those under 50 cm⁻¹ raised to that, which understates the entropy of what is loosely bound.", "°C": [200, 300, 400], "forward": {"rev-vdW-DF2_zero_point_change_to_the_top_eV": -0.11, "rev-vdW-DF2_prefactor_over_the_top_at_300_°C_per_s": "1.2e+13", "log10_rate_constant_per_s": {"rev-vdW-DF2": [12.3, 12.5, 12.7], "r²SCAN+rVV10": [12.2, 12.5, 12.6], "optB88-vdW": [12.0, 12.2, 12.4], "RPBE": [12.1, 12.4, 12.5], "range": [0.3, 0.3, 0.3], "range_without_RPBE": [0.3, 0.3, 0.3]}}, "backward": {"rev-vdW-DF2_zero_point_change_to_the_top_eV": -0.02, "rev-vdW-DF2_prefactor_over_the_top_at_300_°C_per_s": "1.1e+13", "log10_rate_constant_per_s": {"rev-vdW-DF2": [7.8, 8.8, 9.5], "r²SCAN+rVV10": [6.3, 7.6, 8.4], "optB88-vdW": [7.8, 8.8, 9.4], "RPBE": [7.2, 8.3, 9.0], "range": [1.5, 1.2, 1.1], "range_without_RPBE": [1.5, 1.2, 1.1]}}}, "in_rev-vdW-DF2": {"apart": {"CH3C(C)C(CH)CH3*": "C to 1 Al and 2 Ru (×2); H to 1 Ru", "CH3C(C)C(C)CH3*": "C to 1 Al and 2 Ru (×2)", "H*": "H to 2 Ru"}, "along_the_path": {"before": {"eV_against_the_top_on_the_structures_mesh": -0.19, "parting_C8–H9_Å": 1.18, "bonded": "C to 1 Al and 2 Ru (×2); H to 1 Ru"}, "top": {"eV_against_the_top_on_the_structures_mesh": 0.0, "parting_C8–H9_Å": 1.54, "bonded": "C to 1 Al and 2 Ru (×2); H to 1 Ru"}, "after": {"eV_against_the_top_on_the_structures_mesh": -0.53, "parting_C8–H9_Å": 3.14, "bonded": "C to 1 Al and 2 Ru (×2); H to 1 Al and 2 Ru"}}, "at_the_top": {"bonds_to_the_slab_Å": {"C1–Ru(s)": [2.02, 2.03], "C1–Al(s)": [2.1], "C8–Ru(s)": [2.04, 2.08], "C8–Al(s)": [2.14], "H9–Ru(s)": [1.67]}, "own_bonds_Å": {"C1–C2": 1.41, "C2–C3": 1.5, "C2–C7": 1.44, "C7–C8": 1.41, "C7–C10": 1.5}, "bader_charge_e": -1.46, "bader_charges_e": {"C1": -0.8, "C2": -0.02, "C3": 0.03, "C7": -0.01, "C8": -0.72, "C10": 0.02}, "work_function_eV": {"clean": 4.91, "with_it": 4.35}, "d_band_centre_of_the_bonded_atoms_when_clean_eV": -0.83, "largest_move_of_a_slab_atom_Å": 0.21, "wavenumbers_cm-1": "771i 40 95 118 136 147 246 253 293 326 339 382 442 560 571 588 623 803 962 979 986 1005 1085 1231 1318 1346 1356 1371 1417 1430 1435 1443 1842 2923 2923 2971 2973 3015 3021", "structure_Å": "C1 0.00 0.00 1.28; C2 0.70 0.16 2.48; C3 0.60 -0.80 3.63; H4 -0.01 -1.67 3.36; H5 0.13 -0.32 4.51; H6 1.59 -1.16 3.95; C7 1.52 1.35 2.54; C8 1.48 2.11 1.36; H9 2.01 3.50 1.77; C10 2.30 1.71 3.76; H11 3.01 0.91 4.03; H12 2.88 2.63 3.60; H13 1.64 1.87 4.63; Al(s) 1.26 -1.09 0.00; Ru(s) 0.19 1.48 -0.09; Ru(s) -1.36 -0.97 0.12; Al(s) 2.93 1.29 0.01; Ru(s) 1.91 3.73 0.12"}}, "run_times": ["a search for a fragment's poses with the learned potential PET-MAD (77 atoms): 413 s on 16 vCPUs (AMD EPYC).", "a search for a step's saddles with the learned potential PET-MAD (77 atoms): 441 s on 16 vCPUs (AMD EPYC).", "rev-vdW-DF2 search for a saddle and its ends in our DFT code, with the learned potential PET-MAD choosing the steps (77 atoms): 572 s on 16 vCPUs (AMD EPYC).", "rev-vdW-DF2 relaxation of a slab in our DFT code (64 atoms): 22 s on 16 vCPUs (AMD EPYC).", "rev-vdW-DF2 single point on a slab in our DFT code, with a search for lower electronic states, 3 runs (64 to 77 atoms): 15 to 615 s each on 16 vCPUs (AMD EPYC, Intel Xeon).", "r²SCAN+rVV10 single point on a slab in our DFT code, with a search for lower electronic states, 2 runs (64 to 77 atoms): 100 to 202 s each on 16 vCPUs (AMD EPYC, Intel Xeon).", "optB88-vdW single point on a slab in our DFT code, with a search for lower electronic states, 2 runs (64 to 77 atoms): 29 to 55 s each on 16 vCPUs (AMD EPYC, Intel Xeon).", "RPBE single point on a slab in our DFT code, with a search for lower electronic states, 2 runs (64 to 77 atoms): 24 to 29 s each on 16 vCPUs (AMD EPYC).", "searches for saddles and their ends with a learned potential, and not DFT (77 atoms): 21 s on one shared H100.", "rev-vdW-DF2 force constants of an adsorbate by finite differences in our DFT code, 3 runs (77 atoms): 249 to 832 s each on 16 vCPUs (AMD EPYC, Intel Xeon)."]}